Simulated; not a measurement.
{"formula": "LiInAs", "space_group": "P-3m1", "property": "spin–orbit splittings at the band edges", "method": {"name": "r²SCAN with spin–orbit coupling", "program": "dft", "known_error": "In our tests on 11 semiconductors with no atom heavier than tellurium, r²SCAN's split-off energies were typically 5% under the measured ones (in Carrier and Wei, arXiv:cond-mat/0403409), while its gaps are usually too narrow, and its spin splittings have had only one test against measurement (Sakano et al., arXiv:1205.3005)."}, "notes": ["The bands, and so the gap, were made self-consistent with spin–orbit coupling, with no atom moved.", "The crystal has an inversion, which with time reversal keeps every level twofold, so no band's spins are split."], "caution": "The crystal's structure or ground state is in some doubt; see the notes after the results.", "values": {"r²SCAN_gap_without_the_coupling_eV": 0.26, "r²SCAN_gap_with_the_coupling_eV": 0.25, "valence_top_at": "A", "conduction_bottom_at": "A", "valence_spin_splitting_meV": 0, "valence_spin_splitting_coefficient_α_eV_Å": 0, "conduction_spin_splitting_meV": 0, "conduction_spin_splitting_coefficient_α_eV_Å": 0}, "structure": {"cell": {"a": 4.212, "c": 8.925}, "sites": [["Li", "2d", "1/3", "2/3", 0.0937], ["In", "2c", 0, 0, 0.3434], ["As", "2d", "1/3", "2/3", 0.7945]], "relaxed_in": "r²SCAN", "starting_structure": "a guess, made by putting other elements into another crystal's structure, and relaxing or resizing it with learned potentials"}, "ground_state": {"method": "r²SCAN", "program": "dft", "energy_above_hull_meV_per_atom": 0, "magnetic_order": "none"}, "notes_on_the_results": {"notes": ["Without the coupling, neither edge is a threefold level that lies clear of the other bands, so no split-off energy is given.", "The remaining notes are on the crystal's structure and ground state.", "In r²SCAN, a gap as narrow as this crystal's is often half the real one, or less."]}, "run_times": {"this_property": ["r²SCAN+SOC single point with band energies (6 atoms, 144 k-points, with a search for the band edges over many further k-points): 7 s on 16 vCPUs (Intel Xeon)."]}}